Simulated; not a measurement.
{"formula": "BaPdAuSb2", "space_group": "P2_1/m", "property": "relaxed structure and formation energy", "method": {"name": "r²SCAN+rVV10", "program": "dft"}, "notes": ["A learned potential took the relaxation's first steps, and DFT finished it. No distortion of lower symmetry was looked for, except any that an order of spins or orbitals brings, so the crystal may be unstable against one.", "The values with spin–orbit coupling rest on a further run, with no atom moved. All the others leave it out.", "The hull is built from a list of measured and predicted phases of these elements, in the same method. Most of those were relaxed by a learned potential and then loosely by DFT, which in a few left the potential's cell as it was.", "In our tests the cohesive energies of 22 transition metals missed by 0.4 eV per atom on average, and a compound carries its elements' errors in proportion.", "The states at the Fermi level are averaged over about 0.1 eV.", "A label such as Sb1 counts that element's sites, in the structure's order.", "The formation energy is relative to bcc Ba, fcc Pd (ferromagnetic in r²SCAN+rVV10, unlike the real metal; the moments lower that metal by about 10 meV per Pd atom), fcc Au and rhombohedral Sb.", "Our list of phases has no other structure of this formula, so none was compared."], "values": {"formation_energy_eV_per_atom": -0.795, "energy_above_hull_meV_per_atom": 15, "cohesive_energy_eV_per_atom": 4.01, "band_gap_eV": 0.0, "states_at_fermi_level_per_eV_per_atom": 0.34, "unenhanced_sommerfeld_coefficient_mJ_per_K2_per_mol_of_atoms": 0.81, "density_g_per_cm3": 9.08, "volume_Å3_per_atom": 25.02, "magnetic_order": "none", "formation_energy_with_spin_orbit_eV_per_atom": -0.792, "band_gap_with_spin_orbit_eV": 0.0, "states_at_fermi_level_with_spin_orbit_per_eV_per_atom": 0.34, "dimensions_of_bonding": 3, "is_polar": false, "nearest_neighbours_Å": {"Pd–Sb": 2.67, "Au–Sb": 2.82, "Ba–Au": 3.45}, "neighbours": {"Ba": "4 Au (1 at 3.45, 2 at 3.59 and 1 at 3.75 Å), 8 Sb at 3.55 to 3.67 Å and 4 Pd at 3.71 Å [1 more Sb at 4.14 Å]", "Pd": "5 Sb (1 at 2.67, 2 at 2.71 and 2 at 2.72 Å) and 4 Ba at 3.71 Å", "Au": "4 Sb (1 at 2.82 and 3 at 2.83 Å), 2 Au at 3.19 Å and 4 Ba (1 at 3.45, 2 at 3.59 and 1 at 3.75 Å) [2 more Au at 3.64 Å]", "Sb1": "1 Pd at 2.67 Å, 4 Au (1 at 2.82 and 3 at 2.83 Å) and 4 Ba (2 at 3.55 and 2 at 3.67 Å) [1 more Ba at 4.14 Å]", "Sb2": "4 Pd (2 at 2.71 and 2 at 2.72 Å), 4 Sb (2 at 3.39 and 2 at 3.42 Å) and 4 Ba (2 at 3.63, 1 at 3.64 and 1 at 3.66 Å)"}, "lowest_mixture_of_other_formulas": [{"formula": "BaAuSb", "space_group": "P6_3/mmc", "share_of_atoms": 0.6, "formation_energy_eV_per_atom": -1.061, "structure_is_from": "the Materials Project"}, {"formula": "PdSb", "space_group": "P6_3/mmc", "share_of_atoms": 0.4, "formation_energy_eV_per_atom": -0.434, "structure_is_from": "the Materials Project"}], "energy_above_that_mixture_meV_per_atom": 15}, "structure": {"cell": {"a": 4.83, "b": 4.801, "c": 10.79, "beta": 90.79}, "sites": [["Ba", "2e", 0.2444, 0.25, 0.247], ["Pd", "2e", 0.2514, 0.25, 0.6163], ["Au", "2e", 0.7832, 0.25, 0.0002], ["Sb", "2e", 0.2772, 0.25, 0.864], ["Sb", "2e", 0.7484, 0.25, 0.5004]], "relaxed_in": "r²SCAN+rVV10", "before_relaxation": {"source": "a calculated one, made by putting other elements into a structure from the Materials Project or the Crystallography Open Database and relaxing it with the learned potential PET-OMat", "space_group": "P2_1/m", "cell": {"a": 4.907, "b": 4.865, "c": 10.889, "beta": 91.04}, "sites": [["Ba", "2e", 0.2422, 0.25, 0.2491], ["Pd", "2e", 0.2537, 0.25, 0.6157], ["Au", "2e", 0.7916, 0.25, 0.0011], ["Sb", "2e", 0.2862, 0.25, 0.8642], ["Sb", "2e", 0.75, 0.25, 0.5008]]}}, "notes_on_the_results": {"notes": ["No lower state came from starting with parallel or opposed spins."], "on_the_method": {"known_error": "On compounds with a large volume per atom in our tests, it missed measured formation enthalpies by 0.06 eV per atom and volumes by 1.7% on average. Its competing phases and elements may have used any of our builds. Put on one zero, their energies agreed within 0.13 meV per atom in nine of ten, but about one magnetic run in fifty ended in another state."}}, "run_times": {"relaxation_and_ground_state": ["r²SCAN+rVV10 single point, 3 runs (10 atoms): from 14 s (144 k-points, light settings) to 17 s (128 k-points, light settings) on 4 vCPUs (AMD EPYC), summing to 47 s.", "r²SCAN+rVV10 single point, 9 runs: from 10 s (10 atoms, 128 k-points, spin-polarised, light settings) to 26 s (20 atoms, 64 k-points, spin-polarised, light settings) on 16 vCPUs (AMD EPYC), summing to 2.6 min.", "r²SCAN+rVV10 relaxation, 2 runs (10 atoms): 16 s (144 k-points, 5 steps) and 21 s (360 k-points, 4 steps) on 16 vCPUs (AMD EPYC).", "r²SCAN+rVV10 single point with band energies (10 atoms, 196 k-points, bands at 232 k-points): 16 s on 16 vCPUs (AMD EPYC).", "r²SCAN+rVV10 single point with density of states (10 atoms, 72 k-points, 576-point k-mesh for the density of states): 18 s on 16 vCPUs (AMD EPYC).", "r²SCAN+rVV10+SOC single point with density of states (10 atoms, 72 k-points, 576-point k-mesh for the density of states): 48 s on 16 vCPUs (AMD EPYC).", "Together these used 77 vCPU-minutes."]}}